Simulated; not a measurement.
{"series": "On the (111) face of a bixbyite oxide, a metal atom takes 1 OCH₃", "what_changes": "the compound", "about": "These values are gathered from the members' own records, and the series may have further members that aren't given here. A pair of members is compared in the methods that have both. The methods disagree on it if two put it in opposite orders, each by more than any stated margin, and it's otherwise too close to tell if one is within that margin. Signs are counted likewise. A percentage is null where the mean size is within the margin. Agreement between methods doesn't show that they're right.", "quantities": [{"quantity": "the energy to take up the last ligand from its acid, in eV", "methods_and_checks": ["A model of a step in thermal atomic layer etching. Materials and reagents are varied systematically, so this pair needn't be a known or workable etch. Each value is the energy of its equation's right side less the left, so a large positive one is a very unfavourable step. What isn't in square brackets is a gas. Each gas is the one written molecule, though some would condense or form dimers, as those of Al and Ga do strongly. Plane-wave PAW DFT, with no zero-point terms. Learned potentials proposed the structures, r²SCAN+rVV10 converged them, and any other method is a single point on those. RPBE has no dispersion term, so can put a state that dispersion binds, as it does a large adsorbed molecule, far too high. This sort missed our check against whether acetylacetone etches oxide powders continuously, a little or not at all, which tests only an order. Over 9 cases, the energy of an atom's whole removal from one flat face in r²SCAN+rVV10 put 7 of 20 like pairs (35%) in the measured order, where the mark was 75% and chance gives 50%. So these energies alone don't tell which oxides an acid etches. No other acid was tested. Split afterwards, 4 of 6 pairs of one valence were right, but only 3 of the other 14. The likely reason is that these energies lack the entropy of the gas that is used up, and so favour a metal that takes more ligands. With two or more ligands on the atom, one search alone can miss a far lower form. "], "members": [{"member": "In₂O₃", "note": "[surface] + CH₃OH → [In with 1 OCH₃, 1 H]. With 1 OCH₃, 1 of the surface's own O has changed site. That state's energy includes this, on which the methods can differ much. By a learned potential, the surface with 1 OCH₃ on its In atom and 1 H on its O atoms is metastable by about 0.2 eV.", "r²SCAN+rVV10": -1.6, "HSE06-D3(BJ)": -1.45, "rev-vdW-DF2": -1.37, "RPBE": -0.77, "ωB97M-V": -1.62}, {"member": "Sc₂O₃", "note": "[surface] + CH₃OH → [Sc with 1 OCH₃, 1 H]. With 1 OCH₃, 1 of the surface's own O has changed site. That state's energy includes this, on which the methods can differ much.", "r²SCAN+rVV10": -1.93, "HSE06-D3(BJ)": -1.88, "rev-vdW-DF2": -1.75, "RPBE": -1.15, "ωB97M-V": -2.04}, {"member": "Y₂O₃", "note": "[surface] + CH₃OH → [Y with 1 OCH₃, 1 H]. With 1 OCH₃, 1 of the surface's own O has changed site. That state's energy includes this, on which the methods can differ much.", "r²SCAN+rVV10": -2.29, "HSE06-D3(BJ)": -2.21, "rev-vdW-DF2": -2.11, "RPBE": -1.56, "ωB97M-V": -2.39}], "agreement": {"margin": 0.03, "all methods but RPBE": {"on_each_member's_sign": {"agree": 3, "disagree": 0}, "on_each_pair's_order": {"agree": 3, "disagree": 0}}, "all methods": {"on_each_member's_sign": {"agree": 3, "disagree": 0}, "on_each_pair's_order": {"agree": 3, "disagree": 0}}, "HSE06-D3(BJ) against r²SCAN+rVV10": {"on_each_member's_sign": {"agree": 3, "disagree": 0}, "on_each_pair's_order": {"agree": 3, "disagree": 0}, "mean_difference": 0.0933, "mean_absolute_difference_as_percent_of_the_mean_size": 4.8, "mean_absolute_difference_in_changes_between_members_as_percent_of_their_mean_size": 14.5}, "rev-vdW-DF2 against r²SCAN+rVV10": {"on_each_member's_sign": {"agree": 3, "disagree": 0}, "on_each_pair's_order": {"agree": 3, "disagree": 0}, "mean_difference": 0.197, "mean_absolute_difference_as_percent_of_the_mean_size": 10.1, "mean_absolute_difference_in_changes_between_members_as_percent_of_their_mean_size": 7.2}, "ωB97M-V against r²SCAN+rVV10": {"on_each_member's_sign": {"agree": 3, "disagree": 0}, "on_each_pair's_order": {"agree": 3, "disagree": 0}, "mean_difference": -0.0767, "mean_absolute_difference_as_percent_of_the_mean_size": 4.0, "mean_absolute_difference_in_changes_between_members_as_percent_of_their_mean_size": 13.0}, "RPBE against r²SCAN+rVV10": {"on_each_member's_sign": {"agree": 3, "disagree": 0}, "on_each_pair's_order": {"agree": 3, "disagree": 0}, "mean_difference": 0.78, "mean_absolute_difference_as_percent_of_the_mean_size": 40.2, "mean_absolute_difference_in_changes_between_members_as_percent_of_their_mean_size": 14.5}}}]}